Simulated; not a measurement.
{"material": "amorphous As₄₀Ge₂₅Se₃₅", "family": "selector and phase-change alloys", "design": {"base": "Ge", "second": "Se", "second_percent": 35, "third": "As", "third_percent": 40, "fourth": null, "fourth_percent": 0}, "nominal_atomic_percent": {"As": 40.0, "Ge": 25.0, "Se": 35.0}, "method": "One cell of this glass, which learned potentials quenched from the melt and DFT then relaxed. One cell's values scatter about the glass's. The melts were cooled under a load, which was chosen to bring six trial glasses near their measured densities. So fast a quench leaves more disorder than a real glass has, and the composition may really crystallise or unmix. VASP then calculated the cells in r²SCAN+rVV10 at one k-point, without spin. A learned potential proposes how the ions follow a strain or a field, and directions in which it slides are pinned. That can leave one cell's modulus a fifth too high. The moduli are Voigt's averages, an upper bound. Neighbours are counted within 0.4 Å of the sum of their covalent radii but not across four-membered rings, and their means are over the atoms. The mean bond length averages each kind of bond's median. The formation energy is from the elements' crystals and molecules, with no correction. The electrons' responses are plain r²SCAN's. The spectrum is of independent electrons on a finer mesh, with the empty bands raised by HSE06's shift. Tauc's line is fitted where α is 100,000 to 400,000 per cm. The index is at 1550 nm, from that spectrum alone. The index leaves out the defects' absorption, below the Tauc gap or under 0.25 eV in r²SCAN. A nearly gapless cell's index can be a fifth from the others'.", "check_against_measurements": {"summary": "Against measurements on chalcogenide films and glasses, this method's mean error, and its root-mean-square error in a change, were: density 3% low and 4% (32 cases, and 1 with no value); Young's modulus 14% low and 20% (32 cases); index 7% high and 11% (18 cases); dielectric constant κ 4% high and 24% (8 cases, and 2 with no value); Tauc gap 22% low and 29% (27 cases). Over amorphous materials of all sorts, they were 1% high and 2% for 50 bond lengths, and 1% high and 13% for 53 coordination numbers. Between like materials the Tauc gap did no better than predicting no change. There were too few cases to judge dielectric constant κ. No formation energy or thermal conductivity was compared.", "properties": {"density": {"bar": "met", "least_change_taken_as_resolved": "10%"}, "Young's modulus": {"bar": "missed, with an error in a change of 20%, against a bar of 13% and 44% for predicting no change", "least_change_taken_as_resolved": "22%"}, "refractive index": {"bar": "missed, with an error in a change of 11%, against a bar of 3.5% and 22% for predicting no change", "least_change_taken_as_resolved": "13%"}, "mean bond length": {"bar": "missed, with an error in a change of 2.7% among films, against a bar of 2% and 22% for predicting no change", "least_change_taken_as_resolved": "4%"}, "mean coordination number": {"bar": "missed, with an error in a change of 13% (15% among films), against a bar of 10% and 69% for predicting no change", "least_change_taken_as_resolved": "17%"}}, "failed": {"Tauc gap, between like materials": "an error in a change of 29%, against a bar of 9% and 24% for predicting no change"}}, "atoms_in_the_cell": {"As": 40, "Ge": 25, "Se": 35}, "density_g_per_cm3": 4.541, "youngs_modulus_gpa": 22.834, "mean_coordination": 2.88, "mean_bond_length_angstrom": 2.441, "formation_energy_ev_per_atom": -0.048, "static_dielectric_constant": 12.386, "refractive_index": 3.161, "tauc_gap_ev": 1.228, "bulk_modulus_gpa": 17.88, "shear_modulus_gpa": 8.87, "electronic_dielectric_constant": 8.836, "hse06_gap_between_levels_at_gamma_ev": 1.02, "failures": [], "structure_from_the_learned_potential": {"cubic_cell_side_angstrom": 14.014, "positions_angstrom": {"As": [[0.926, 10.756, 10.647], [12.693, 0.293, 1.024], [2.108, 5.716, 2.72], [3.073, 0.319, 6.302], [4.188, 4.461, 14.01], [7.829, 5.459, 13.17], [11.23, 9.101, 4.764], [6.225, 3.604, 12.821], [0.21, 8.396, 10.364], [8.75, 6.417, 7.575], [5.926, 8.174, 5.811], [9.589, 0.735, 12.941], [0.608, 5.289, 7.998], [13.551, 6.454, 1.005], [0.771, 13.498, 6.316], [5.478, 4.747, 6.267], [0.128, 7.151, 3.293], [7.792, 10.319, 9.551], [2.649, 7.67, 1.199], [9.074, 6.034, 5.19], [7.404, 4.265, 4.789], [11.115, 5.933, 1.394], [4.638, 6.422, 4.603], [0.004, 10.981, 12.878], [8.648, 3.671, 1.664], [7.859, 8.007, 4.319], [7.256, 6.977, 11.292], [13.374, 11.495, 8.895], [13.278, 9.112, 8.174], [4.815, 6.788, 0.395], [6.354, 5.587, 2.961], [4.963, 3.676, 2.244], [12.212, 5.612, 3.655], [0.772, 4.329, 1.188], [11.95, 0.142, 12.7], [13.58, 0.884, 9.544], [9.015, 9.82, 5.527], [6.676, 2.369, 0.945], [13.385, 3.517, 3.035], [6.294, 6.582, 7.71]], "Ge": [[9.441, 1.682, 10.583], [4.949, 10.494, 0.449], [1.8, 1.344, 10.73], [1.357, 8.918, 6.915], [1.52, 12.837, 13.369], [11.323, 11.502, 10.293], [4.97, 0.802, 9.018], [11.769, 2.469, 1.533], [11.263, 3.657, 8.11], [7.149, 13.369, 6.815], [2.642, 8.147, 10.015], [4.282, 0.186, 1.043], [8.638, 11.773, 4.024], [3.911, 12.503, 4.748], [0.878, 1.003, 0.248], [10.416, 8.251, 0.937], [6.543, 11.987, 2.759], [10.061, 2.959, 13.799], [11.272, 10.007, 2.456], [4.917, 7.341, 12.022], [7.93, 12.746, 9.064], [11.558, 11.694, 12.815], [8.396, 8.712, 12.615], [13.991, 11.253, 4.156], [13.889, 1.595, 7.191]], "Se": [[1.384, 6.624, 6.153], [3.902, 9.448, 11.59], [7.79, 10.882, 11.886], [8.913, 4.073, 8.24], [13.57, 10.393, 1.995], [12.17, 11.105, 5.667], [2.917, 12.001, 1.128], [1.929, 10.102, 4.93], [3.4, 13.154, 8.35], [8.979, 13.703, 5.369], [3.667, 2.601, 9.838], [2.92, 13.399, 11.541], [10.768, 8.323, 12.583], [9.758, 4.513, 12.012], [6.124, 1.496, 7.057], [10.209, 13.484, 9.257], [12.087, 2.699, 10.243], [3.384, 9.266, 8.052], [9.884, 2.045, 2.954], [5.815, 11.576, 6.096], [2.327, 1.649, 1.976], [11.663, 2.024, 6.455], [6.614, 0.023, 10.611], [10.089, 9.746, 9.19], [8.05, 8.573, 0.957], [12.248, 5.753, 7.698], [1.307, 3.416, 6.626], [10.244, 12.109, 2.301], [1.078, 7.383, 13.397], [3.606, 6.012, 10.518], [1.057, 2.67, 12.539], [5.137, 10.106, 2.938], [6.709, 12.302, 0.444], [5.379, 0.016, 3.383], [0.443, 13.553, 3.955]]}}, "structure_relaxed_by_dft": {"cubic_cell_side_angstrom": 14.045, "positions_angstrom": {"As": [[0.962, 10.763, 10.676], [12.728, 0.216, 0.987], [2.045, 5.799, 2.821], [3.111, 0.475, 6.301], [4.151, 4.404, 0.04], [7.848, 5.448, 13.2], [11.242, 9.123, 4.864], [6.207, 3.583, 12.872], [0.238, 8.394, 10.342], [8.747, 6.411, 7.551], [5.954, 8.23, 5.806], [9.63, 0.684, 12.913], [0.57, 5.236, 8.016], [13.541, 6.406, 1.03], [0.844, 13.546, 6.328], [5.376, 4.819, 6.139], [14.019, 7.123, 3.346], [7.855, 10.319, 9.567], [2.631, 7.743, 1.247], [9.057, 6.079, 5.165], [7.385, 4.305, 4.752], [11.115, 5.877, 1.398], [4.657, 6.556, 4.47], [14.03, 11.004, 12.893], [8.72, 3.716, 1.68], [7.894, 8.083, 4.315], [7.242, 6.985, 11.338], [13.483, 11.58, 8.94], [13.339, 9.221, 8.173], [4.76, 6.734, 0.468], [6.396, 5.643, 2.881], [4.999, 3.677, 2.309], [12.12, 5.473, 3.663], [0.816, 4.324, 1.244], [12.04, 0.198, 12.656], [13.624, 0.859, 9.563], [9.024, 9.877, 5.585], [6.725, 2.394, 0.994], [13.42, 3.442, 3.031], [6.283, 6.577, 7.646]], "Ge": [[9.481, 1.654, 10.553], [5.028, 10.532, 0.433], [1.811, 1.348, 10.771], [1.392, 8.912, 6.93], [1.519, 12.846, 13.375], [11.385, 11.559, 10.319], [4.993, 0.837, 9.068], [11.808, 2.396, 1.49], [11.264, 3.676, 8.132], [7.16, 13.444, 6.817], [2.672, 8.167, 10.06], [4.338, 0.241, 1.016], [8.638, 11.82, 4.056], [3.824, 12.626, 4.709], [0.886, 0.976, 0.252], [10.402, 8.244, 1.017], [6.547, 12.072, 2.791], [10.072, 2.919, 13.798], [11.272, 9.996, 2.538], [4.901, 7.358, 12.14], [7.939, 12.768, 9.062], [11.595, 11.772, 12.848], [8.421, 8.722, 12.646], [0.035, 11.203, 4.175], [13.904, 1.58, 7.212]], "Se": [[1.385, 6.59, 6.208], [3.844, 9.465, 11.735], [7.828, 10.899, 11.904], [8.901, 4.056, 8.174], [13.574, 10.328, 2.028], [12.268, 11.12, 5.712], [2.972, 12.056, 1.1], [1.981, 9.983, 4.884], [3.464, 13.24, 8.316], [9.007, 13.774, 5.383], [3.69, 2.628, 9.918], [2.906, 13.405, 11.534], [10.799, 8.332, 12.705], [9.749, 4.512, 12.007], [6.194, 1.559, 7.138], [10.239, 13.514, 9.23], [12.085, 2.695, 10.252], [3.419, 9.264, 8.085], [9.913, 2.049, 2.953], [5.794, 11.702, 6.042], [2.322, 1.647, 2.004], [11.702, 2.052, 6.447], [6.607, 14.023, 10.65], [10.158, 9.785, 9.202], [8.036, 8.6, 0.955], [12.267, 5.742, 7.572], [1.357, 3.364, 6.684], [10.249, 12.109, 2.317], [0.994, 7.511, 13.519], [3.603, 6.034, 10.62], [1.074, 2.67, 12.594], [5.184, 10.139, 2.916], [6.739, 12.356, 0.449], [5.385, 0.096, 3.369], [0.537, 13.513, 3.944]]}}, "run_times": ["melt and quench on a learned NEP in LAMMPS, and an anneal on PET-MAD-S 1.6, 6 runs (100 atoms): 1,120 to 1,478 s each on 4 vCPUs (AMD EPYC).", "r²SCAN+rVV10 relaxation in VASP, 6 runs (100 atoms): 368 to 1,122 s each on 16 vCPUs (AMD EPYC, Intel Xeon).", "r²SCAN response to a field in VASP, 4 runs (100 atoms): 2,252 to 4,061 s each on 16 vCPUs (AMD EPYC, Intel Xeon).", "r²SCAN+rVV10 force constants in VASP, 4 runs (100 atoms): 419 to 735 s each on 16 vCPUs (AMD EPYC, Intel Xeon).", "r²SCAN+rVV10 elastic constants in VASP, 6 runs (100 atoms): 614 to 961 s each on 16 vCPUs (AMD EPYC, Intel Xeon).", "HSE06 levels in VASP, 4 runs (100 atoms): 115 to 214 s each on 16 vCPUs (AMD EPYC, Intel Xeon).", "r²SCAN optical spectrum in VASP, 4 runs (100 atoms): 337 to 696 s each on 16 vCPUs (Intel Xeon)."]}